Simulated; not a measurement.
{"formula": "Hf3RhCu2Al3", "space_group": "P-62m", "property": "orbital make-up of the electronic states", "method": {"name": "r²SCAN, with Löwdin's projections of the states", "program": "our DFT code", "known_error": "In our tests on 61 crystals, our DFT code and VASP agreed within 0.05 eV on a centre and 1 point on a share nine times in ten, but another choice of orbitals often changes a share by 10 to 60% of itself, and typically moves a centre by 0.1 eV, or by 0.3 for an early metal's d and 0.7 for a metal's p."}, "notes": ["Our DFT code projects the states on free atoms' orbitals, made orthogonal by Löwdin's method, and our own script averages over energy, so counts and shares are approximate.", "A shell's centre is the mean energy of the middle 80% of its filled states, over all its element's atoms, and its marks are the means around their 10% and 90% points. Its count includes its share of the bonds, so a formally empty shell has one too.", "Energies are from the Fermi level, and states are counted down to −12 eV, or −17 for Hf 5d and Al 3p. A shell may have gaps between its marks, so its centre is a mean and needn't be a level. Weight in a distant band can pull a mark far out, and the centre too.", "Densities of states are of both spins, and are converged to about 5%, except beside narrow peaks and in dips. Those at the Fermi level are averaged over about 0.1 eV, so beside a steep edge they take in its tail.", "The rest of the states lies in shells that aren't named, such as most elements' outer s, or in no orbital, as between the atoms. Most metals' empty p shells aren't projected on, so their neighbours' counts and shares take in part of that weight.", "These states are calculated without spin–orbit coupling, which would split Hf 5d."], "structure": {"cell": {"a": 6.478, "c": 4.05}, "sites": [["Hf", "3f", 0.4208, 0, 0], ["Rh", "1a", 0, 0, 0], ["Cu", "2d", "1/3", "2/3", 0.5], ["Al", "3g", 0.7533, 0, 0.5]], "relaxed_in": "r²SCAN", "starting_structure": "a calculated one from the Open Quantum Materials Database"}, "values": {"filled_shells": {"Hf 5d": {"electrons_per_atom": 3.0, "centre_eV": -2.07, "lower_mark_eV": -5.2, "upper_mark_eV": -0.3}, "Rh 4d": {"electrons_per_atom": 8.4, "centre_eV": -3.09, "lower_mark_eV": -4.7, "upper_mark_eV": -1.4}, "Cu 3d": {"electrons_per_atom": 9.6, "centre_eV": -3.59, "lower_mark_eV": -4.2, "upper_mark_eV": -2.8}, "Al 3p": {"electrons_per_atom": 2.5, "centre_eV": -3.0, "lower_mark_eV": -6.5, "upper_mark_eV": -0.4}}, "states_at_the_fermi_level_per_eV_per_atom": 0.58, "mean_states_per_eV_per_atom_in_ranges_from_the_fermi_level": {"−1.5 to 0 eV": 0.73, "−0.3 to 0 eV": 0.74, "0 to 0.3 eV": 0.42, "0 to 1.5 eV": 0.39}, "shares_at_the_fermi_level_percent": {"Hf 5d": 56, "Al 3p": 22, "Cu 3d": 7, "Rh 4d": 7, "the rest": 8}, "states_at_the_fermi_level_per_eV_per_atom_of_its_element": {"Hf 5d": 0.97, "Rh 4d": 0.36, "Cu 3d": 0.18, "Al 3p": 0.39}}, "ground_state": {"method": "r²SCAN", "program": "our DFT code", "energy_above_hull_meV_per_atom": 0, "magnetic_order": "none"}, "notes_on_the_results": {"notes": ["Within 1.5 eV of the Fermi level the density of states, per eV and atom and averaged over about 0.1 eV, is highest (0.96) at −0.55 eV. It stays above half of that from −1.33 to +0.08 eV. Within 1.5 eV of the Fermi level it is lowest (0.25) at +0.85 eV."]}, "run_times": {"this_property": ["Our DFT code, r²SCAN single point with density of states (9 atoms, 441 k-points, 2,304-point k-mesh for the density of states): 33 s on 16 vCPUs (AMD EPYC)."]}}